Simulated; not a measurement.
{"formula": "Ba3Au4Sb2", "space_group": "C2/m", "property": "relaxed structure and formation energy", "method": {"name": "r²SCAN+rVV10", "program": "dft"}, "notes": ["A learned potential took the relaxation's first steps, and DFT finished it. No distortion of lower symmetry was looked for, except any that an order of spins or orbitals brings, so the crystal may be unstable against one.", "The values with spin–orbit coupling rest on a further run, with no atom moved. All the others leave it out.", "The hull is built from a list of measured and predicted phases of these elements, in the same method. Most of those were relaxed by a learned potential and then loosely by DFT, which in a few left the potential's cell as it was.", "In our tests the cohesive energies of 22 transition metals missed by 0.4 eV per atom on average, and a compound carries its elements' errors in proportion.", "The states at the Fermi level are averaged over about 0.1 eV.", "A label such as Ba1 counts that element's sites, in the structure's order.", "The formation energy is relative to bcc Ba, fcc Au and rhombohedral Sb.", "Our list of phases has no other structure of this formula, so none was compared."], "values": {"formation_energy_eV_per_atom": -0.919, "energy_above_hull_meV_per_atom": 45, "cohesive_energy_eV_per_atom": 3.98, "band_gap_eV": 0.0, "states_at_fermi_level_per_eV_per_atom": 0.25, "unenhanced_sommerfeld_coefficient_mJ_per_K2_per_mol_of_atoms": 0.59, "density_g_per_cm3": 8.96, "volume_Å3_per_atom": 29.73, "magnetic_order": "none", "formation_energy_with_spin_orbit_eV_per_atom": -0.915, "band_gap_with_spin_orbit_eV": 0.0, "states_at_fermi_level_with_spin_orbit_per_eV_per_atom": 0.26, "dimensions_of_bonding": 3, "is_polar": false, "nearest_neighbours_Å": {"Au–Sb": 2.74, "Au–Au": 2.76, "Ba–Sb": 3.52, "Ba–Au": 3.53}, "neighbours": {"Ba1": "8 Au (4 at 3.55, 2 at 3.58 and 2 at 3.59 Å) and 4 Sb at 3.57 Å", "Ba2": "4 Sb (1 at 3.52 and 3 at 3.58 Å) and 8 Au (4 at 3.53, 3 at 3.56 and 1 at 3.62 Å)", "Au1": "2 Sb at 2.74 Å, 1 Au at 2.77 Å and 6 Ba at 3.53 to 3.62 Å", "Au2": "2 Au at 2.76 Å, 1 Sb at 2.82 Å and 6 Ba at 3.53 to 3.58 Å", "Sb": "3 Au (2 at 2.74 and 1 at 2.82 Å) and 6 Ba (1 at 3.52, 2 at 3.57 and 3 at 3.58 Å)"}, "lowest_mixture_of_other_formulas": [{"formula": "BaAuSb", "space_group": "P6_3/mmc", "share_of_atoms": 0.667, "formation_energy_eV_per_atom": -1.061, "structure_is_from": "the Materials Project"}, {"formula": "BaAu2", "space_group": "P6/mmm", "share_of_atoms": 0.333, "formation_energy_eV_per_atom": -0.771, "structure_is_from": "the Materials Project"}], "energy_above_that_mixture_meV_per_atom": 45}, "structure": {"cell": {"a": 12.272, "b": 4.754, "c": 9.494, "beta": 104.89}, "sites": [["Ba", "2a", 0, 0, 0], ["Ba", "4i", 0.3354, 0, 0.3303], ["Au", "4i", 0.0554, 0, 0.3899], ["Au", "4i", 0.2777, 0, 0.9434], ["Sb", "4i", 0.3894, 0, 0.7187]], "relaxed_in": "r²SCAN+rVV10", "before_relaxation": {"source": "a calculated one from the Alexandria database", "space_group": "C2/m", "cell": {"a": 12.457, "b": 4.832, "c": 9.649, "beta": 104.58}, "sites": [["Ba", "2a", 0, 0, 0], ["Ba", "4i", 0.3352, 0, 0.3309], ["Au", "4i", 0.0556, 0, 0.3893], ["Au", "4i", 0.2782, 0, 0.9435], ["Sb", "4i", 0.3896, 0, 0.7192]]}}, "notes_on_the_results": {"notes": ["The relaxed crystal is itself among the listed phases, one from Alexandria.", "No lower state came from starting with parallel spins.", "Its electrons could fill whole bands, but these overlap the next by at least 1.79 eV."], "on_the_method": {"known_error": "On compounds with a large volume per atom in our tests, it missed measured formation enthalpies by 0.06 eV per atom and volumes by 1.7% on average. Its competing phases and elements may have used any of our builds. Put on one zero, their energies agreed within 0.13 meV per atom in nine of ten, but about one magnetic run in fifty ended in another state."}}, "run_times": {"relaxation_and_ground_state": ["The learned potential PET-MAD, first guess at the structure, which DFT may not use (9 atoms): 15 s on 4 vCPUs (AMD EPYC).", "r²SCAN+rVV10 single point, 2 runs (9 atoms): 14 s (36 k-points, spin-polarised) and 14 s (120 k-points, light settings) on 4 vCPUs (AMD EPYC).", "r²SCAN+rVV10 single point, 3 runs (9 atoms): from 8 s (120 k-points, spin-polarised, light settings) to 15 s (384 k-points) on 16 vCPUs (AMD EPYC), summing to 33 s.", "r²SCAN+rVV10 relaxation (9 atoms, 162 k-points, 4 steps): 16 s on 16 vCPUs (AMD EPYC).", "r²SCAN+rVV10 single point with band energies (9 atoms, 192 k-points, bands at 229 k-points): 16 s on 16 vCPUs (AMD EPYC).", "r²SCAN+rVV10 single point with density of states (9 atoms, 81 k-points, 648-point k-mesh for the density of states): 16 s on 16 vCPUs (AMD EPYC).", "r²SCAN+rVV10+SOC single point with density of states (9 atoms, 81 k-points, 648-point k-mesh for the density of states): 43 s on 16 vCPUs (AMD EPYC).", "Together these used 36 vCPU-minutes."]}}